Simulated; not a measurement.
{"formula": "Tl2PuF6", "space_group": "Immm", "property": "relaxed structure and formation energy", "method": {"name": "r²SCAN+U (U = 1 eV on Pu)", "program": "dft", "known_error": "On 18 oxides and halides of Np and Pu in our tests, each left out of the fit of its elements' energies, it missed measured formation enthalpies by 0.04 eV per atom on average, but, partly against estimated enthalpies, it put some halides 0.05 to 0.27 too low."}, "notes": ["A learned potential took the relaxation's first steps, and DFT finished it. No distortion of lower symmetry was looked for, except any that an order of spins or orbitals brings, so the crystal may be unstable against one.", "The values with spin–orbit coupling rest on a further run, with no atom moved and the spins started along c. All the others leave it out.", "The hull is built from a list of measured and predicted phases of these elements, in the same method. Most of those were relaxed by a learned potential and then loosely by DFT, which in a few left the potential's cell as it was.", "The energies of the metals with a U, and of O₂, F₂ and Cl₂, each have a shift that is fitted to measured formation enthalpies.", "The density takes Pu's mass number as 244.", "A label such as F1 counts that element's sites, in the structure's order.", "The formation energy is relative to hcp Tl, Pu's fitted energy and F₂'s fitted energy.", "The moments on plutonium are the spins alone, without the orbital moment, which opposes the spin and is usually as large or larger. The real moments on plutonium, and their order, may be quite different, or they may vanish.", "Plutonium has no stable isotope, so this crystal is radioactive.", "The formation energy isn't corrected for spin–orbit coupling.", "In our tests on NpO₂ and PuO₂, the gap in r²SCAN+U was 0.9 to 1.4 eV too narrow (against the measured gaps in McCleskey et al., J. Appl. Phys. 113, 013515, 2013).", "r²SCAN+U can choose the wrong magnetic order, or give one to a crystal that really has none."], "caution": "Some of these results are doubtful; see the notes after them.", "values": {"formation_energy_eV_per_atom": -3.053, "energy_above_hull_meV_per_atom": 0, "band_gap_eV": 1.78, "gap_is_direct": false, "least_direct_gap_eV": 2.0, "density_g_per_cm3": 7.59, "volume_Å3_per_atom": 18.64, "magnetic_order": "ferromagnetic", "kind_of_order_is_decided_in_this_method": false, "net_moment_μB_per_formula_unit": 4.0, "band_gap_with_spin_orbit_eV": 1.77, "dimensions_of_bonding": 3, "is_polar": false, "nearest_neighbours_Å": {"Pu–F": 2.21, "Tl–F": 2.79}, "neighbours": {"Tl": "8 F (4 at 2.79, 2 at 2.88 and 2 at 2.96 Å) [distorted TlF₈ cube]", "Pu": "8 F (4 at 2.21 and 4 at 2.36 Å) [PuF₈ cube]", "F1": "2 Pu at 2.36 Å (118° apart) and 2 Tl at 2.96 Å", "F2": "1 Pu at 2.21 Å and 3 Tl (2 at 2.79 and 1 at 2.88 Å)"}, "lowest_mixture_of_other_formulas": [{"formula": "TlPuF5", "space_group": "P2_1/c", "share_of_atoms": 0.778, "formation_energy_eV_per_atom": -3.383, "structure_is_by_analogy": true}, {"formula": "TlF", "space_group": "Pbcm", "share_of_atoms": 0.222, "formation_energy_eV_per_atom": -1.893, "structure_is_from": "the Materials Project"}], "energy_above_that_mixture_meV_per_atom": -1}, "structure": {"cell": {"a": 4.042, "b": 6.533, "c": 12.703}, "sites": [["Tl", "4i", 0, 0, 0.3322], ["Pu", "2a", 0, 0, 0], ["F", "4h", 0, 0.3142, 0.5], ["F", "8l", 0, 0.2138, 0.1344]], "relaxed_in": "r²SCAN+U (U = 1 eV on Pu)", "before_relaxation": {"source": "a calculated one from the Alexandria database", "space_group": "P4_2/mnm", "cell": {"a": 5.888, "c": 12.294}, "sites": [["Tl", "4e", 0, 0, 0.3368], ["Pu", "2a", 0, 0, 0], ["F", "4f", 0.2608, 0.2608, 0], ["F", "8j", 0.3234, 0.3234, 0.3709]]}}, "notes_on_the_results": {"notes": ["The lowest orders that were compared lie within 1 meV per magnetic atom of each other, so in this method the crystal would order only below about 10 K, if at all, unless other pairs of spins couple more strongly.", "The crystal's relaxation moved far from the starting structure.", "The crystal's relaxation began in space group P4_2/mnm with 18 atoms in the primitive cell, and didn't keep that symmetry.", "Through its 8 F, Tl shares edges with 7 Tl and 5 Pu. Through its 8 F, Pu shares edges with 10 Tl and 2 Pu.", "Another structure of this formula, one built by analogy with a form of Tl₂NpF₆, in space group Cmcm, lies 1 meV per atom below the crystal, which counts as a tie, and its volume is about 7% smaller.", "The magnetic order is undecided, since the lowest states are too close to rank with confidence.", "Occupations of the f shells' natural orbitals, out of 1 for each spin, with U = 1 eV on Pu: Pu, majority 0.99 × 4, 0.14, 0.11, 0.06 and minority 0.12, 0.09, 0.05 × 2, 0.04 × 2, 0.02. These 5f orbitals are found without spin–orbit coupling, which would mix them, so the real states are combinations of them.", "The electrons with a U may settle in several states, and this is the lowest that a search found in this cell. The orbitals with a U have less symmetry than the starting structure, and the atoms were free to follow. An order of f orbitals can distort a crystal far more here than it really does.", "The band gap is indirect, from a point near k = (0, 0.55, 0.13) to the zone-boundary point k = (0.5, 0.5, 0). Both edges of the gap belong to the majority spin. The least direct gap within one spin lies at the zone-boundary point k = (0.5, 0.5, 0). Here k is in the reciprocal axes of the conventional cell."]}, "run_times": {"relaxation_and_ground_state": ["The learned potential PET-OMat, first guess at the structure, which DFT may not use (18 atoms): 8 s on 4 vCPUs (Intel Xeon).", "r²SCAN+U single point, 11 runs (18 atoms, spin-polarised): from 50 s (16 k-points, light settings) to 12 min (36 k-points, light settings) on 4 vCPUs (Intel Xeon), summing to 53 min.", "r²SCAN+U single point, 9 runs (spin-polarised): from 18 s (9 atoms, 243 k-points) to 5.1 min (36 atoms, 16 k-points, light settings) on 16 vCPUs (Intel Xeon), summing to 24 min.", "r²SCAN+U search for the lowest filling of the orbitals, 3 runs (18 atoms, 8 k-points, spin-polarised, light settings): 3.8 to 5.2 min each on 4 vCPUs (Intel Xeon), summing to 14 min.", "r²SCAN+U relaxation, unconverged (18 atoms, 32 k-points, spin-polarised, 30 steps): 12 min on 16 vCPUs (Intel Xeon).", "r²SCAN+U relaxation, 4 runs (18 atoms, spin-polarised): from 68 s (30 k-points, 2 steps) to 29 min (112 k-points, 9 steps) on 16 vCPUs (Intel Xeon), summing to 40 min.", "r²SCAN+U relaxation, 2 runs (spin-polarised): 13 min (18 atoms, 112 k-points, 8 steps) and 18 min (36 atoms, 56 k-points, 9 steps) on 32 vCPUs (Intel Xeon).", "r²SCAN+U relaxation, with its SCF unconverged, 3 runs (spin-polarised): from 3.0 min (18 atoms, 112 k-points) to 8.8 min (36 atoms, 56 k-points) on 16 vCPUs (Intel Xeon), summing to 17 min.", "r²SCAN+U single point with band energies, 3 runs (9 atoms, 243 k-points, spin-polarised): from 23 s (bands at 67 k-points) to 44 s (bands at 112 k-points) on 16 vCPUs (Intel Xeon), summing to 93 s.", "r²SCAN+U single point with band energies (9 atoms, 45 k-points, bands at 15 k-points, spin-polarised): 48 s on 4 vCPUs (Intel Xeon).", "r²SCAN+U+SOC single point with band energies (9 atoms, 45 k-points, bands at 15 k-points): 28 s on 16 vCPUs (Intel Xeon).", "Together these used 46 vCPU-hours."]}}